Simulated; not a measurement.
{"formula": "LaYMo2C3", "space_group": "Cm", "property": "Bader charges", "method": {"name": "r²SCAN, with Bader's analysis of the density", "program": "our DFT code", "known_error": "In our tests on over 100 crystals, our DFT code's and VASP's mean charges of an element differed by 0.01 e in the median, and by about 0.3 e at most, in perchlorates, where our DFT code's match a calculation with all the electrons."}, "notes": ["Sites are numbered by element in the order of the structure's list, and are given only where an element's atoms differ by 0.05 e or more.", "A Bader charge is not an oxidation state: in a salt it's usually smaller, and in an alloy it also counts how the atoms share the space.", "Our own script averages the atoms' charges, and gives any maximum of the density on a bond between two like atoms of a non-metal or metalloid to those atoms.", "Electrons between the atoms, as in an electride, count as an atom's unless the density has a maximum there."], "structure": {"cell": {"a": 11.358, "b": 3.471, "c": 5.864, "beta": 105.72}, "sites": [["La", "2a", 0, 0, 0], ["Y", "2a", 0.2185, 0, 0.6484], ["Mo", "2a", 0.4532, 0, 0.4419], ["Mo", "2a", 0.7606, 0, 0.2167], ["C", "2a", 0.3247, 0, 0.0931], ["C", "2a", 0.6098, 0, 0.3413], ["C", "2a", 0.8814, 0, 0.5571]], "relaxed_in": "r²SCAN", "starting_structure": "a calculated one from the Open Quantum Materials Database"}, "values": {"mean_charges_e": {"La": 1.49, "Y": 1.73, "Mo": 0.92, "C": -1.69}, "charges_of_unlike_sites_e": {"C1": -1.68, "C2": -1.72, "C3": -1.67}, "mean_basin_volumes_Å3": {"La": 20.7, "Y": 15.5, "Mo": 16.3, "C": 14.2}}, "ground_state": {"method": "r²SCAN", "program": "our DFT code", "energy_above_hull_meV_per_atom": 47, "magnetic_order": "none"}, "run_times": {"this_property": ["Our DFT code, r²SCAN single point with Bader charges (7 atoms, 972 k-points): 19 s on 16 vCPUs (AMD EPYC)."]}}